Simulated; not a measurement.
{"formula": "Mg3SeS2", "space_group": "Cc", "property": "Raman spectrum", "method": {"name": "harmonic modes at Γ, from force constants, Born charges and Raman tensors by perturbation theory in r²SCAN, with Placzek's formula for a powder's areas at 532 nm and 300 K, off resonance", "program": "The DFT code, with our own scripts for the modes, their symmetries and their areas", "known_error": "In our tests on 40 insulators, half of 110 measured Raman lines were met within 1.4%, and nine in ten within 7%; the line of largest area was the one that is measured strongest in 8 of 10 crystals (whose spectra we took from memory), and no efficiency was set against a measured one."}, "notes": ["Strongest means of largest area. Widths aren't calculated, and a narrow line may stand taller.", "Only a few kinds of bond are examined in naming a mode's motion, so it may also stretch others.", "Stability away from Γ wasn't calculated.", "The remaining notes are on the crystal's structure and ground state.", "The gap in r²SCAN is typically 20 to 30% too narrow, by our tests."], "caution": "Some of these results are doubtful; see the notes after them.", "structure": {"cell": {"a": 7.048, "b": 12.214, "c": 7.043, "beta": 109.4}, "sites": [["Mg", "4a", 0, 0.0828, 0], ["Mg", "4a", 0.0153, 0.2435, 0.5009], ["Mg", "4a", 0.0179, 0.4105, 0.013], ["Se", "4a", 0.3858, 0.0851, 0.1286], ["S", "4a", 0.3856, 0.2524, 0.6301], ["S", "4a", 0.3863, 0.4172, 0.1297]], "relaxed_in": "r²SCAN", "starting_structure": "a calculated one from the Alexandria database"}, "values": {"lines_allowed_by_symmetry": 33, "strongest_line_cm-1": 292, "strongest_line_percent_of_area": 18, "strongest_line_efficiency_1e-9_per_cm_per_sr": 9.6, "total_efficiency_1e-9_per_cm_per_sr": 52, "lines": [{"frequency_cm-1": 71, "symmetry": "A″", "area_percent_of_strongest": "<1", "kinetic_energy_and_motion": "Se 53%, Mg 29%, S 17%"}, {"frequency_cm-1": 73, "symmetry": "A′", "area_percent_of_strongest": "<1", "kinetic_energy_and_motion": "Se 46%, Mg 31%, S 23%"}, {"frequency_cm-1": 92, "symmetry": "A″", "area_percent_of_strongest": "<1", "kinetic_energy_and_motion": "Se 51%, Mg 30%, S 19%"}, {"frequency_cm-1": 102, "symmetry": "A′", "area_percent_of_strongest": 2, "kinetic_energy_and_motion": "Mg 37%, Se 32%, S 31%"}, {"frequency_cm-1": 116, "symmetry": "A′", "area_percent_of_strongest": "<1", "kinetic_energy_and_motion": "S 41%, Mg 41%, Se 18%"}, {"frequency_cm-1": 119, "symmetry": "A″", "area_percent_of_strongest": "<1", "kinetic_energy_and_motion": "Mg 43%, S 40%, Se 17%"}, {"frequency_cm-1": 142, "symmetry": "A″", "area_percent_of_strongest": 6, "kinetic_energy_and_motion": "Se 35%, Mg 34%, S 31%"}, {"frequency_cm-1": 147, "symmetry": "A′", "area_percent_of_strongest": 10, "kinetic_energy_and_motion": "Mg 40%, S 35%, Se 25%"}, {"frequency_cm-1": 158, "symmetry": "A′", "area_percent_of_strongest": 3, "kinetic_energy_and_motion": "Mg 43%, S 37%, Se 20%"}, {"frequency_cm-1": 160, "symmetry": "A″", "area_percent_of_strongest": 2, "kinetic_energy_and_motion": "Mg 43%, S 38%, Se 19%"}, {"frequency_cm-1": 217, "symmetry": "A″", "area_percent_of_strongest": 6, "kinetic_energy_and_motion": "S 43%, Se 30%, Mg 28%"}, {"frequency_cm-1": 218, "symmetry": "A′", "area_percent_of_strongest": 36, "kinetic_energy_and_motion": "S 45%, Se 29%, Mg 26%"}, {"frequency_cm-1": 228, "symmetry": "A′", "area_percent_of_strongest": 2, "kinetic_energy_and_motion": "S 53%, Mg 27%, Se 21%"}, {"frequency_cm-1": 234, "symmetry": "A″", "area_percent_of_strongest": "<1", "kinetic_energy_and_motion": "S 52%, Mg 29%, Se 19%"}, {"frequency_cm-1": 249, "symmetry": "A″", "area_percent_of_strongest": 5, "kinetic_energy_and_motion": "Mg 41%, S 40%, Se 19%; stretches Mg–Se"}, {"frequency_cm-1": 274, "symmetry": "A′", "area_percent_of_strongest": 44, "kinetic_energy_and_motion": "Mg 79%, Se 21%; stretches Mg–Se"}, {"frequency_cm-1": 286, "symmetry": "A″", "area_percent_of_strongest": 2, "kinetic_energy_and_motion": "Mg 78%; stretches Mg–Se"}, {"frequency_cm-1": 292, "symmetry": "A′", "area_percent_of_strongest": 100, "kinetic_energy_and_motion": "Mg 84%; stretches Mg–Se"}, {"frequency_cm-1": 296, "symmetry": "A′", "area_percent_of_strongest": 72, "kinetic_energy_and_motion": "Mg 78%, S 16%; stretches Mg–Se"}, {"frequency_cm-1": 296, "symmetry": "A″", "area_percent_of_strongest": 41, "kinetic_energy_and_motion": "Mg 65%, S 26%; stretches Mg–Se"}, {"frequency_cm-1": 298, "symmetry": "A″", "area_percent_of_strongest": 2, "kinetic_energy_and_motion": "Mg 69%, S 29%"}, {"frequency_cm-1": 317, "symmetry": "A′", "area_percent_of_strongest": 32, "kinetic_energy_and_motion": "Mg 61%, S 38%; stretches Mg–S"}, {"frequency_cm-1": 317, "symmetry": "A″", "area_percent_of_strongest": 23, "kinetic_energy_and_motion": "Mg 67%, S 32%; stretches Mg–S"}, {"frequency_cm-1": 320, "symmetry": "A″", "area_percent_of_strongest": 8, "kinetic_energy_and_motion": "Mg 66%, S 33%; stretches Mg–S"}, {"frequency_cm-1": 323, "symmetry": "A′", "area_percent_of_strongest": 3, "kinetic_energy_and_motion": "Mg 64%, S 35%; stretches Mg–S"}, {"frequency_cm-1": 326, "symmetry": "A′", "area_percent_of_strongest": 46, "kinetic_energy_and_motion": "Mg 57%, S 43%; stretches Mg–S"}, {"frequency_cm-1": 327, "symmetry": "A″", "area_percent_of_strongest": 4, "kinetic_energy_and_motion": "Mg 59%, S 40%; stretches Mg–S"}, {"frequency_cm-1": 332, "symmetry": "A″", "area_percent_of_strongest": 10, "kinetic_energy_and_motion": "Mg 72%, S 27%; stretches Mg–S"}, {"frequency_cm-1": 332, "symmetry": "A′", "area_percent_of_strongest": 26, "kinetic_energy_and_motion": "Mg 56%, S 44%; stretches Mg–S"}, {"frequency_cm-1": 335, "symmetry": "A″", "area_percent_of_strongest": 24, "kinetic_energy_and_motion": "Mg 56%, S 44%; stretches Mg–S"}, {"frequency_cm-1": 335, "symmetry": "A′", "area_percent_of_strongest": 7, "kinetic_energy_and_motion": "Mg 59%, S 41%; stretches Mg–S"}, {"frequency_cm-1": 339, "symmetry": "A′", "area_percent_of_strongest": 16, "kinetic_energy_and_motion": "Mg 51%, S 49%; stretches Mg–S"}, {"frequency_cm-1": 342, "symmetry": "A″", "area_percent_of_strongest": 6, "kinetic_energy_and_motion": "Mg 57%, S 43%; stretches Mg–S"}], "optical_modes_by_where_symmetry_allows_them": {"Raman and infrared": "16A′ + 17A″"}, "mean_electronic_permittivity": 3.93}, "ground_state": {"method": "r²SCAN", "program": "dft", "energy_above_hull_meV_per_atom": 27, "magnetic_order": "none"}, "notes_on_the_results": {"notes": ["The line at 296 cm⁻¹ is 72% as strong as the strongest, so the calculation's error could make them change places.", "In the vibration at 292 cm⁻¹, with the largest move of an atom taken as 0.1 Å, the first-order changes of length include −0.02 to +0.05 Å for Mg–S (2.45 to 2.46 Å long) and −0.11 to +0.03 Å for Mg–Se (2.55 to 2.57 Å long).", "For the three strongest lines, the sites with at least 15% of the kinetic energy are: Mg1 (71%) in the A′ line at 292 cm⁻¹; Mg2 (65%) in the A′ line at 296 cm⁻¹; Mg2 (40%) and S1 (38%) in the A′ line at 326 cm⁻¹. An element's sites are numbered in the structure's order.", "Polar modes are given at their transverse frequencies, with only the Raman area that is scattered within about 15 cm⁻¹ of those. Their longitudinal and oblique waves scatter at other frequencies, up to 411 cm⁻¹, and are left out of the lines, the total and the shares."]}, "run_times": {"this_property": ["r²SCAN DFPT Γ-point phonons, permittivity and Born charges with their ground state (12 atoms, 36 k-points, further k-points of its own for the field's response): 1.9 min on 4 vCPUs (AMD EPYC 9R45).", "r²SCAN DFPT Raman tensors and χ⁽²⁾ with their ground state (12 atoms, 3×3×3 k-mesh, 4×4×4 k-mesh for the density and further k-points of its own for the field's response): 2.3 min on 16 vCPUs (AMD EPYC).", "Together these used 44 vCPU-minutes."]}}